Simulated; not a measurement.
{"formula": "Sr8V6O19", "space_group": "C2", "property": "orbital make-up of the electronic states", "method": {"name": "r²SCAN+U (U = 1 eV on V), with Löwdin's projections of the states", "program": "our DFT code", "known_error": "In our tests on eleven compounds of Cr to Ni, VASP's U, which acts on other orbitals than our DFT code's, gave the d states 1 to 9 points more of the valence edge, in one made the lowest empty state another band's, and moved the d states' centre up by up to 0.4 eV and the anion's p down by up to 0.6 in the five where those were compared, while another choice of orbitals often changes a share by 10 to 60% of itself."}, "notes": ["Our DFT code projects the states on free atoms' orbitals, made orthogonal by Löwdin's method, and our own script averages over energy, so counts and shares are approximate.", "A shell's centre is the mean energy of the middle 80% of its filled states, over all its element's atoms, and its marks are the means around their 10% and 90% points. Its count includes its share of the bonds, so a formally empty shell has one too.", "What a shell has below the lowest energy that is counted, as in the 2s bands of N, O and F, is left out, so its count can be short.", "Energies are from the valence-band top, and states are counted down to −12 eV. A shell may have gaps between its marks, so its centre is a mean and needn't be a level. Weight in a distant band can pull a mark far out, and the centre too.", "The U lowers the filled states of the shell that it acts on and raises the empty ones, so these figures depend on its size.", "The shares of the highest filled and the lowest empty state are means over any states that are degenerate with them. Those within 0.3 eV can differ, since a flatter band nearby can outweigh that state.", "The rest of the states lies in shells that aren't named, such as most elements' outer s, or in no orbital, as between the atoms. Most metals' empty p shells aren't projected on, so their neighbours' counts and shares take in part of that weight.", "The empty d shell of Sr is projected on for the shares, and not for the counts.", "The d shell of Sr is wide enough to take in part of the neighbours' states, so its weight in the filled states can be too high.", "The remaining notes are on the crystal's structure and ground state.", "In our tests on oxides, the gap in r²SCAN with a U missed measured ones by 0.5 eV on average, and was about as often too wide as too narrow.", "r²SCAN+U can choose the wrong magnetic order, or give one to a crystal that really has none.", "With a U, an order of the d orbitals can distort a crystal far more than it really does."], "caution": "The crystal's structure or ground state is in some doubt; see the notes after the results.", "values": {"filled_shells": {"V 3d": {"electrons_per_atom": 3.1, "centre_eV": -4.07, "lower_mark_eV": -6.5, "upper_mark_eV": -0.6}, "O 2p": {"electrons_per_atom": 5.1, "centre_eV": -4.43, "lower_mark_eV": -6.3, "upper_mark_eV": -2.8}}, "shares_within_0.3_eV_of_the_valence_band_top_percent": {"V 3d": 69, "O 2p": 28, "Sr 4d": 2, "the rest": 1}, "shares_within_0.3_eV_of_the_conduction_band_bottom_percent": {"V 3d": 76, "O 2p": 19, "Sr 4d": 3, "the rest": 3}, "shares_of_the_highest_filled_state_percent": {"V 3d": 68, "O 2p": 30, "Sr 4d": 1, "the rest": 1}, "shares_of_the_lowest_empty_state_percent": {"V 3d": 78, "O 2p": 16, "Sr 4d": 3, "the rest": 3}}, "structure": {"cell": {"a": 5.508, "b": 27.865, "c": 5.508, "beta": 90.47}, "sites": [["Sr", "2a", 0, 0, 0], ["Sr", "2a", 0, 0.1324, 0], ["Sr", "2a", 0, 0.7281, 0], ["Sr", "2a", 0, 0.8626, 0], ["Sr", "2b", 0, 0.229, 0.5], ["Sr", "2b", 0, 0.3627, 0.5], ["Sr", "2b", 0, 0.4995, 0.5], ["Sr", "2b", 0, 0.6303, 0.5], ["V", "2a", 0, 0.2924, 0], ["V", "2a", 0, 0.4273, 0], ["V", "2a", 0, 0.57, 0], ["V", "2b", 0, 0.0729, 0.5], ["V", "2b", 0, 0.7849, 0.5], ["V", "2b", 0, 0.9385, 0.5], ["O", "2a", 0, 0.2222, 0], ["O", "2a", 0, 0.3623, 0], ["O", "2a", 0, 0.4928, 0], ["O", "2a", 0, 0.64, 0], ["O", "2b", 0, 0.1413, 0.5], ["O", "2b", 0, 0.7193, 0.5], ["O", "2b", 0, 0.9994, 0.5], ["O", "4c", 0.2314, 0.7977, 0.7304], ["O", "4c", 0.2394, 0.5674, 0.2387], ["O", "4c", 0.2404, 0.9246, 0.7403], ["O", "4c", 0.2405, 0.9245, 0.2597], ["O", "4c", 0.247, 0.7938, 0.2519], ["O", "4c", 0.2483, 0.0669, 0.2524]], "relaxed_in": "r²SCAN+U (U = 1 eV on V)", "starting_structure": "a calculated one from the Materials Project"}, "ground_state": {"method": "r²SCAN+U", "program": "our DFT code", "energy_above_hull_meV_per_atom": 6, "magnetic_order": "ferrimagnetic"}, "notes_on_the_results": {"notes": ["The remaining notes are on the crystal's structure and ground state.", "The crystal's relaxation began in space group Amm2 with 33 atoms in the primitive cell, and didn't keep that symmetry.", "The electrons with a U may settle in several states, and this is the lowest that a search found in this cell."]}, "run_times": {"this_property": ["Our DFT code, r²SCAN+U single point with density of states, 2 runs (33 atoms, 108 k-points, 400-point k-mesh for the density of states, spin-polarised): 9.7 to 11 min each on 16 vCPUs (AMD EPYC).", "Of these, the runs added for the analysis of the shells (methods run: r²SCAN+U) used 2.6 vCPU-hours.", "Of these, the runs added for the analysis of the band edges (methods run: r²SCAN+U) used 2.9 vCPU-hours.", "A calculation may also rest on runs that weren't added for it."]}}